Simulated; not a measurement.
{"formula": "HfTiCuZn", "space_group": "F-43m", "property": "Bader charges", "method": {"name": "r²SCAN, with Bader's analysis of the density", "program": "our DFT code", "known_error": "In our tests on over 100 crystals, our DFT code's and VASP's mean charges of an element differed by 0.01 e in the median, and by about 0.3 e at most, in perchlorates, where our DFT code's match a calculation with all the electrons."}, "notes": ["A Bader charge is not an oxidation state: in a salt it's usually smaller, and in an alloy it also counts how the atoms share the space.", "Our own script averages the atoms' charges, and gives any maximum of the density on a bond between two like atoms of a non-metal or metalloid to those atoms.", "Electrons between the atoms, as in an electride, count as an atom's unless the density has a maximum there.", "The values leave out spin–orbit coupling.", "The remaining notes are on the crystal's structure and ground state.", "r²SCAN can give a metal moments that are too large, or that the real one lacks, and can choose the wrong order."], "caution": "The crystal's structure or ground state is in some doubt; see the notes after the results.", "values": {"mean_charges_e": {"Hf": 1.27, "Ti": 1.12, "Cu": -1.24, "Zn": -1.14}, "mean_basin_volumes_Å3": {"Hf": 15.6, "Ti": 12.2, "Cu": 18.3, "Zn": 18.7}}, "structure": {"cell": {"a": 6.375}, "sites": [["Hf", "4a", 0, 0, 0], ["Ti", "4b", 0.5, 0.5, 0.5], ["Cu", "4c", 0.25, 0.25, 0.25], ["Zn", "4d", 0.75, 0.75, 0.75]], "relaxed_in": "r²SCAN", "starting_structure": "a calculated one from the Alexandria database"}, "ground_state": {"method": "r²SCAN", "program": "our DFT code", "energy_above_hull_meV_per_atom": 71, "magnetic_order": "antiferromagnetic"}, "notes_on_the_results": {"notes": ["The remaining notes are on the crystal's structure and ground state.", "In its magnetic order, a distortion strains the crystal by up to 0.5%, which is averaged out in the structure that is given."]}, "run_times": {"this_property": ["Our DFT code, r²SCAN single point with Bader charges (8 atoms, 1,728 k-points, spin-polarised): 32 s on 16 vCPUs (AMD EPYC)."]}}